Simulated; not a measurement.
{"formula": "Au2SnSb", "space_group": "Pmmm", "property": "electric field gradients and quadrupole couplings", "method": {"name": "r²SCAN", "program": "dft", "known_error": "These runs use's own PAW data, which differ from the ground state's."}, "notes": ["The gradients are for atoms at rest. Vzz is the tensor's principal value of largest size. A coupling is the size of eQVzz/h, for the isotope's tabulated quadrupole moment Q (Stone, IAEA, INDC(NDS)-0833, 2021). A site's number counts its element's sites in the structure's order.", "Spin–orbit coupling is left out, which can move the gradients at and beside Au, Sn and Sb. In our tests it moved some heavy elements' by next to nothing, and Bi's in Bi₂Se₃ by over half."], "caution": "Some of these results are doubtful; see the notes after them.", "values": {"sites": {"Au1": {"Vzz_1e21_V_per_m2": 8.2, "asymmetry": 0.23, "Vzz_axis": "along c (towards a neighbouring Sn)", "isotope": "197Au", "quadrupole_coupling_size_MHz": 109, "highest_NQR_line_MHz": 54.7}, "Au2": {"Vzz_1e21_V_per_m2": -4.79, "asymmetry": 0.24, "Vzz_axis": "along c (towards a neighbouring Sb)", "isotope": "197Au", "quadrupole_coupling_size_MHz": 63.4, "highest_NQR_line_MHz": 32.0}, "Sn": {"Vzz_1e21_V_per_m2": 1.63, "asymmetry": 0.38}, "Sb": {"Vzz_1e21_V_per_m2": 3.2, "asymmetry": 0.37, "isotope": "121Sb", "quadrupole_coupling_size_MHz": 42.0, "highest_NQR_line_MHz": 12.3}}}, "structure": {"cell": {"a": 3.989, "b": 4.057, "c": 5.712}, "sites": [["Au", "1a", 0, 0, 0], ["Au", "1h", 0.5, 0.5, 0.5], ["Sn", "1c", 0, 0, 0.5], ["Sb", "1f", 0.5, 0.5, 0]], "relaxed_in": "r²SCAN", "starting_structure": "a calculated one from the Alexandria database"}, "ground_state": {"method": "r²SCAN", "program": "dft", "energy_above_hull_meV_per_atom": 30, "magnetic_order": "none"}, "notes_on_the_results": {"notes": ["By Löwdin's projections in the DFT code, Au1's d orbitals hold 9.61 electrons, and dxy + dx²−y² − (dxz + dyz)/2 − dz² is −0.01, with z along the axis of Vzz; Au2's d orbitals hold 9.62 electrons, and dxy + dx²−y² − (dxz + dyz)/2 − dz² is 0.00, with z along the axis of Vzz. These counts move charge from anions to cations, so they compare only between sites with like neighbours, and to about 0.03 electron. A positive imbalance makes Vzz more positive, but uneven p orbitals, which aren't counted, often outweigh it.", "The gradient at Au1 and Au2 is less sure than the known error says. Those of linear gold(I) were 11 to 38% too small, and those of square-planar gold(III) up to 1.9 mm/s off, most of all where the measured one is near zero.", "At Sn and Sb, a coarser mesh of k-points may change the gradient by up to a quarter, or by 0.04 × 10²¹ V/m² where it is small.", "The remaining notes are on the crystal's structure and ground state.", "The crystal's structure is within 0.1 Å of space group P4/mmm.", "The crystal's relaxation began in space group Pm with 4 atoms in the primitive cell, and ended within 0.03 Å of the higher symmetry of space group Pmmm."]}, "run_times": {"this_property": ["r²SCAN single point with electric field gradients (4 atoms, 10,640 k-points): 89 s on 16 vCPUs (Intel Xeon).", "r²SCAN single point with electric field gradients on a coarser k-mesh as a check (4 atoms, 4,160 k-points): 5.2 min on 4 vCPUs (Intel Xeon).", "r²SCAN single point (4 atoms, 2,340 k-points): 36 s on 16 vCPUs (Intel Xeon).", "Together these used 54 vCPU-minutes."]}}